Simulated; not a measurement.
{"formula": "Ag2OsBr6", "space_group": "R-3", "property": "Bader charges", "method": {"name": "r²SCAN+rVV10, with Bader's analysis of the density", "program": "our DFT code", "known_error": "In our tests on over 100 crystals, our DFT code's and VASP's mean charges of an element differed by 0.01 e in the median, and by about 0.3 e at most, in perchlorates, where our DFT code's match a calculation with all the electrons."}, "notes": ["A Bader charge is not an oxidation state: in a salt it's usually smaller, and in an alloy it also counts how the atoms share the space.", "Our own script averages the atoms' charges, and gives any maximum of the density on a bond between two like atoms of a non-metal or metalloid to those atoms.", "The values leave out spin–orbit coupling.", "The remaining notes are on the crystal's structure and ground state.", "Without a U, the gap in r²SCAN+rVV10 of a compound with moments on an open d shell can be several times too narrow.", "The magnetic orders were compared without spin–orbit coupling, which is strong on Os, and can change which is lowest.", "r²SCAN+rVV10 can choose the wrong magnetic order, or give one to a crystal that really has none."], "caution": "The crystal's structure or ground state is in some doubt; see the notes after the results.", "structure": {"cell": {"a": 6.862, "c": 17.364}, "sites": [["Ag", "6c", 0, 0, 0.3075], ["Os", "3a", 0, 0, 0], ["Br", "18f", 0.0307, 0.3104, 0.0829]], "relaxed_in": "r²SCAN+rVV10", "starting_structure": "a calculated one, made by putting other elements into a structure from the Materials Project or the Crystallography Open Database and relaxing it with the learned potential PET-OMat"}, "values": {"mean_charges_e": {"Ag": 0.53, "Os": 1.1, "Br": -0.36}, "mean_basin_volumes_Å3": {"Ag": 20.5, "Os": 15.5, "Br": 29.9}}, "ground_state": {"method": "r²SCAN+rVV10", "program": "our DFT code", "energy_above_hull_meV_per_atom": 2, "magnetic_order": "antiferromagnetic"}, "notes_on_the_results": {"notes": ["The remaining notes are on the crystal's structure and ground state.", "The crystal's relaxation moved far from the starting structure.", "In its magnetic order, a distortion strains the crystal by up to 0.5% and shifts atoms by up to 0.04 Å, which is averaged out in the structure that is given."]}, "run_times": {"this_property": ["Our DFT code, r²SCAN+rVV10 single point with Bader charges (18 atoms, 216 k-points, spin-polarised): 58 s on 16 vCPUs (AMD EPYC)."]}}